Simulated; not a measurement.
{"formula": "KAl2(PO4)2F·4H2O", "space_group": "Pba2", "property": "band gap", "method": {"name": "HSE06, without phonons or spin–orbit coupling, but for the values that name the coupling", "program": "dft"}, "notes": ["Coordinates of k are in the reciprocal axes of the conventional cell."], "structure": {"cell": {"a": 9.249, "b": 9.712, "c": 5.474}, "sites": [["K", "2a", 0, 0, 0.0011], ["Al", "4c", 0.1431, 0.3906, 0.0464], ["H", "4c", 0.0178, 0.729, 0.3637], ["H", "4c", 0.1468, 0.227, 0.4006], ["H", "4c", 0.2156, 0.8845, 0.4404], ["H", "4c", 0.2252, 0.5392, 0.4109], ["P", "4c", 0.1452, 0.6764, 0.7939], ["O", "4c", 0.0204, 0.324, 0.8133], ["O", "4c", 0.0725, 0.248, 0.2761], ["O", "4c", 0.1846, 0.7091, 0.5266], ["O", "4c", 0.2105, 0.536, 0.8614], ["O", "4c", 0.2021, 0.7864, 0.9693], ["O", "4c", 0.2369, 0.9585, 0.3227], ["F", "2b", 0, 0.5, 0.1803]], "relaxed_in": "r²SCAN+rVV10", "starting_structure": "a measured one from the Crystallography Open Database"}, "values": {"band_gap_eV": 7.05, "gap_type": "direct", "valence_top_at": "Γ", "conduction_bottom_at": "Γ", "least_direct_gap_eV": 7.05, "band_gap_with_spin_orbit_eV": 7.05}, "ground_state": {"method": "r²SCAN+rVV10", "program": "dft", "energy_above_hull_meV_per_atom": 0, "band_gap_eV": 5.73, "magnetic_order": "none"}, "notes_on_the_results": {"notes": ["The valence bands are as high at a point near k = (0.5, 0.5, 0.17), to within 0.01 eV.", "Spin–orbit coupling doesn't change the gap in r²SCAN on this structure, and so is taken not to change HSE06's."], "on_the_method": {"known_error": "In our tests on 19 crystals other than halides to which it gave over 6 eV, HSE06 missed the measured gap, mostly an edge of absorption, by 0.65 eV on average, and was usually too narrow."}}, "run_times": {"this_property": ["HSE06 single point with band energies (52 atoms, 12 k-points, bands at 4 k-points): 50 s on 16 vCPUs (AMD EPYC).", "r²SCAN single point (52 atoms, 24 k-points): 34 s on 4 vCPUs (AMD EPYC).", "r²SCAN single point (52 atoms, 90 k-points): 51 s on 16 vCPUs (Intel Xeon).", "r²SCAN single point with band energies, 2 runs (52 atoms, 24 k-points): 20 s (bands at 12 k-points) and 35 s (bands at 59 k-points) on 16 vCPUs (AMD EPYC).", "r²SCAN+SOC single point with band energies (52 atoms, 24 k-points, with a search for the band edges over many further k-points): 2.8 min on 16 vCPUs (AMD EPYC).", "Together these used 89 vCPU-minutes.", "Of these, the runs added for a study of the band edges with spin–orbit coupling (methods run: r²SCAN, r²SCAN+SOC) used 75 vCPU-minutes.", "A calculation may also rest on runs that weren't added for it."]}}